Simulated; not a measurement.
{"formula": "AuSn", "space_group": "P6_3/mmc", "property": "relaxed structure and ground state", "method": {"name": "SCAN", "program": "VASP 6.6.1", "in_general": "The crystal is relaxed with density functional theory in VASP, a plane-wave PAW code, using SCAN, a meta-GGA functional, with spin. DFT starts from a learned potential's guess (PET-MAD or PET-OMat) where that lies near the starting structure, and from the starting structure too where the guess goes far. A few collinear magnetic orders are tried wherever a moment survives, and the relaxation keeps the starting symmetry unless such an order lowers it. All this is at 0 K, for perfectly ordered crystals, without zero-point energy, spin–orbit coupling, a Hubbard U or long-range dispersion forces. VASP gives the energies, forces and stresses, and our own optimiser moves the atoms and the cell, with the stress corrected for the finite cutoff."}, "structure": {"cell": {"a": 4.308, "c": 5.543}, "sites": [["Au", "2a", 0, 0, 0], ["Sn", "2c", "1/3", "2/3", 0.25]], "relaxed_in": "SCAN", "starting_structure": "a measured one from the Crystallography Open Database", "before_relaxation": {"space_group": "P6_3/mmc", "cell": {"a": 4.323, "c": 5.523}, "sites": [["Au", "2a", 0, 0, 0], ["Sn", "2c", "1/3", "2/3", 0.25]]}}, "values": {"volume_Å3_per_atom": 22.27, "density_g_per_cm3": 11.77, "formation_energy_eV_per_atom": -0.211, "band_gap_eV": 0.0, "magnetic_order": "none"}, "measured": ["Measured at an unlisted temperature: a = 4.323 Å and c = 5.523 Å (Zeitschrift für Physikalische Chemie, Abteilung B: Chemie der Elementarprozesse, Aufbau der Materie 14, 91, 1931; COD 1510301). Cells that old were often given in kX units, and so may be 0.2% too short. The relaxed volume is 0.3% smaller."], "notes_on_the_results": {"notes": ["Relaxed AuSn: space group P6_3/mmc, 4 atoms in the primitive cell, 22.27 Å³ per atom, 11.77 g/cm³", "Neighbours: Au has 2 Au at 2.77 Å and 6 Sn at 2.85 Å. Sn has 6 Au at 2.85 Å. The shortest Sn–Sn distance is 3.72 Å.", "Formation energy: −0.211 eV per atom, from fcc Au (space group Fm-3m) and grey Sn (space group Fd-3m).", "Magnetism: no moments. No lower state came from starting with parallel spins.", "Band gap (SCAN): none, so it is a metal. The density of states at the Fermi level, averaged over about 0.1 eV, is 0.31 per eV per atom."]}, "run_times": {"this_calculation": ["VASP, SCAN single point, 3 runs (4 atoms, light settings): from 71 s (384 k-points) to 2.8 min (384 k-points, spin-polarised) on 4 vCPUs (AMD EPYC), summing to 5.4 min.", "The learned potential PET-OMat, finite-difference Hessian to precondition DFT's relaxation, 2 runs (4 atoms): 9 to 11 s each on 4 vCPUs.", "VASP, SCAN relaxation (4 atoms, 294 k-points, 4 steps): 4.9 min on 4 vCPUs (AMD EPYC).", "VASP, SCAN relaxation (4 atoms, 1,470 k-points, 3 steps): 4.5 min on 16 vCPUs (AMD EPYC).", "VASP, SCAN single point with band energies (4 atoms, 567 k-points, bands at 114 k-points): 5.8 min on 4 vCPUs (AMD EPYC).", "Together these used 2.3 vCPU-hours."]}}